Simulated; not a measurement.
{"formula": "Ca12Ag6In", "space_group": "Im-3", "property": "Bader charges", "method": {"name": "r²SCAN, with Bader's analysis of an all-electron density by linearised augmented plane waves (LAPW), on the structure that was relaxed by PAW", "program": "The DFT code, after a first analysis in the DFT code", "known_error": "LAPW is used since a first analysis by PAW showed a very flat density between the atoms. There a small change of the density can create, remove or multiply the electrons outside the atoms, and the DFT code warns that even a small error or strain can change an atom's charge by over 1 e. We give no figure for LAPW's own error, and these values are for one functional, one volume and one k-mesh, and for its default basis. A larger basis can still change or remove a faint maximum."}, "notes": ["A Bader charge is not an oxidation state: in a salt it's usually smaller, and in an alloy it also counts how the atoms share the space.", "Our own script averages the atoms' charges, and gives any maximum of the density on a bond between two like atoms of a non-metal or metalloid to those atoms.", "Electrons between the atoms, as in an electride, count as an atom's unless the density has a maximum there."], "values": {"mean_charges_e": {"Ca": 1.2, "Ag": -1.87, "In": -3.23}, "mean_basin_volumes_Å3": {"Ca": 19.3, "Ag": 46.2, "In": 74.8}}, "structure": {"cell": {"a": 10.527}, "sites": [["Ca", "24g", 0, 0.1814, 0.2917], ["Ag", "12e", 0.1299, 0, 0.5], ["In", "2a", 0, 0, 0]], "relaxed_in": "r²SCAN", "starting_structure": "a calculated one from the Alexandria database"}, "ground_state": {"method": "r²SCAN", "program": "dft", "energy_above_hull_meV_per_atom": 50, "magnetic_order": "none"}, "notes_on_the_results": {"notes": ["LAPW finds no maxima of the density that belong to no atom, but a small change of the density could create some.", "A run by PAW on the same build, with a cutoff of 700 eV, has no electrons outside the atoms, and the same charges within 0.01 e."]}, "run_times": {"this_property": ["r²SCAN single point with Bader charges (19 atoms, 6×6×6 k-mesh): 14 s on 16 vCPUs (Intel Xeon).", "r²SCAN all-electron LAPW single point with Bader charges (19 atoms, 6×6×6 k-mesh): 3.2 min on 4 vCPUs (Intel Xeon).", "r²SCAN single point with Bader charges (19 atoms, 6×6×6 k-mesh, 700 eV cutoff): 43 s on 4 vCPUs (Intel Xeon).", "Together these used 20 vCPU-minutes."]}}